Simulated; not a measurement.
{"formula": "La3PtSi3", "space_group": "Imm2", "property": "electric field gradients and quadrupole couplings", "method": {"name": "r²SCAN", "program": "dft", "known_error": "These runs use the DFT code's usual PAW data, as the ground state did."}, "notes": ["The gradients are for atoms at rest. Vzz is the tensor's principal value of largest size. A coupling is the size of eQVzz/h, for the isotope's tabulated quadrupole moment Q (Stone, IAEA, INDC(NDS)-0833, 2021). A site's number counts its element's sites in the structure's order.", "Spin–orbit coupling is left out, which can move the gradients at and beside Pt. In our tests it moved some heavy elements' by next to nothing, and Bi's in Bi₂Se₃ by over half.", "We haven't compared a gradient at Pt with measurement, so the known error doesn't cover it.", "The gradients are those of the magnetic state, whose order, uneven filling of the orbitals or slight distortion can give a site a gradient or an asymmetry that the structure's symmetry forbids. Where it makes a site's atoms differ, the largest is given. An NQR line leaves out the hyperfine field of that order, which would split it."], "caution": "Some of these results are doubtful; see the notes after them.", "values": {"sites": {"La1": {"Vzz_1e21_V_per_m2": 4.1, "asymmetry": 0.39, "isotope": "139La", "quadrupole_coupling_size_MHz": 20.4, "highest_NQR_line_MHz": 4.31}, "La2": {"Vzz_1e21_V_per_m2": 7.02, "asymmetry": 0.38, "isotope": "139La", "quadrupole_coupling_size_MHz": 35.0, "highest_NQR_line_MHz": 7.38}, "La3": {"Vzz_1e21_V_per_m2": -6.31, "asymmetry": 0.96, "isotope": "139La", "quadrupole_coupling_size_MHz": 31.4, "highest_NQR_line_MHz": 6.07}, "Pt": {"Vzz_1e21_V_per_m2": 46.6, "asymmetry": 0.0, "Vzz_axis": "along b"}, "Si1": {"Vzz_1e21_V_per_m2": 2.9, "asymmetry": 0.78}, "Si2": {"Vzz_1e21_V_per_m2": -0.67, "asymmetry": 0.2}, "Si3": {"Vzz_1e21_V_per_m2": 3.7, "asymmetry": 0.32}}}, "structure": {"cell": {"a": 4.153, "b": 4.423, "c": 18.684}, "sites": [["La", "2a", 0, 0, 0], ["La", "2a", 0, 0, 0.3671], ["La", "2b", 0, 0.5, 0.6833], ["Pt", "2b", 0, 0.5, 0.2487], ["Si", "2a", 0, 0, 0.5459], ["Si", "2a", 0, 0, 0.8207], ["Si", "2b", 0, 0.5, 0.1213]], "relaxed_in": "r²SCAN", "starting_structure": "a calculated one from the Alexandria database"}, "ground_state": {"method": "r²SCAN", "program": "dft", "energy_above_hull_meV_per_atom": 37, "magnetic_order": "ferromagnetic", "kind_of_order_is_decided_in_this_method": false}, "notes_on_the_results": {"notes": ["By Löwdin's projections in the DFT code, Pt's d orbitals hold 8.97 electrons, and dxy + dx²−y² − (dxz + dyz)/2 − dz² is −0.08, with z along the axis of Vzz. These counts move charge from anions to cations, so they compare only between sites with like neighbours, and to about 0.03 electron. A positive imbalance makes Vzz more positive, but uneven p orbitals, which aren't counted, often outweigh it.", "The gradient at Pt is what is left of large parts that cancel.", "At La1, La2, La3, Si1, Si2 and Si3, a coarser mesh of k-points may change the gradient by up to a quarter, or by 0.04 × 10²¹ V/m² where it is small.", "Where the asymmetry is near 1, Vzz's sign and axis say little.", "The remaining notes are on the crystal's structure and ground state.", "The magnetic order is undecided, since a rougher run with opposed spins, which are slight within the atomic spheres, ended near or below parallel spins and wasn't followed up. DFT often gives a metal weak moments that the real one lacks, so this one's may not be real."]}, "run_times": {"this_property": ["r²SCAN single point with electric field gradients (7 atoms, 2,352 k-points, spin-polarised): 4.6 min on 16 vCPUs (Intel Xeon).", "r²SCAN single point with electric field gradients on a coarser k-mesh as a check (7 atoms, 1,125 k-points, spin-polarised): 4.7 min on 4 vCPUs (Intel Xeon).", "r²SCAN single point (7 atoms, 512 k-points, spin-polarised): 47 s on 16 vCPUs (AMD EPYC).", "Together these used 1.7 vCPU-hours."]}}